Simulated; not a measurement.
{"formula": "Fe2ZnAl3", "space_group": "P4/mmm", "property": "Bader charges", "method": {"name": "r²SCAN, with Bader's analysis of the density", "program": "our DFT code", "known_error": "In our tests on over 100 crystals, our DFT code's and VASP's mean charges of an element differed by 0.01 e in the median, and by about 0.3 e at most, in perchlorates, where our DFT code's match a calculation with all the electrons."}, "notes": ["Sites are numbered by element in the order of the structure's list, and are given only where an element's atoms differ by 0.05 e or more.", "A Bader charge is not an oxidation state: in a salt it's usually smaller, and in an alloy it also counts how the atoms share the space.", "Our own script averages the atoms' charges, and gives any maximum of the density on a bond between two like atoms of a non-metal or metalloid to those atoms.", "Electrons between the atoms, as in an electride, count as an atom's unless the density has a maximum there.", "The remaining notes are on the crystal's structure and ground state.", "r²SCAN puts the magnetic metals Cr, Fe and Co too low in energy beside many of their compounds, so one that has been made can seem unstable, most of all where that element is among its competing phases.", "r²SCAN can give a metal moments that are too large, or that the real one lacks, and can choose the wrong order."], "structure": {"cell": {"a": 2.963, "c": 8.747}, "sites": [["Fe", "2g", 0, 0, 0.3346], ["Zn", "1a", 0, 0, 0], ["Al", "1d", 0.5, 0.5, 0.5], ["Al", "2h", 0.5, 0.5, 0.1906]], "relaxed_in": "r²SCAN", "starting_structure": "a calculated one from the Alexandria database"}, "values": {"mean_charges_e": {"Fe": -1.99, "Zn": -0.79, "Al": 1.59}, "charges_of_unlike_sites_e": {"Al1": 1.68, "Al2": 1.55}, "mean_basin_volumes_Å3": {"Fe": 19.0, "Zn": 17.2, "Al": 7.2}}, "ground_state": {"method": "r²SCAN", "program": "our DFT code", "energy_above_hull_meV_per_atom": 81, "magnetic_order": "antiferromagnetic"}, "run_times": {"this_property": ["Our DFT code, r²SCAN single point with Bader charges (12 atoms, 576 k-points, spin-polarised): 13 s on 16 vCPUs (AMD EPYC)."]}}